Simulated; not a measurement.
{"formula": "SrBi3", "space_group": "Pm-3m", "property": "vacancy", "of": {"defect": "Sr vacancy", "charge": 0}, "method": {"name": "r²SCAN+rVV10 supercell, relaxed in a fixed cell", "program": "dft", "known_error": "In 25 pure metals the vacancy's energy was 0.3 eV from the measured one on average and up to 1.1 eV off; no alloy or metallic compound was checked, and of magnetic compounds only two oxides, whose O vacancies were 0.3 and 0.9 eV too high."}, "notes": ["It is in a supercell of 48 atoms that repeats every 12.3 Å.", "Its cell was run without spin, so no moment was looked for.", "In the compound the chemical potential of Sr is at most its element's, and wherever it is lower, the vacancy costs less by as much.", "The values leave out spin–orbit coupling."], "caution": "Some of these results are doubtful; see the notes after them.", "structure": {"cell": {"a": 5.019}, "sites": [["Sr", "1a", 0, 0, 0], ["Bi", "3c", 0, 0.5, 0.5]], "relaxed_in": "r²SCAN+rVV10", "starting_structure": "a calculated one from the Materials Project"}, "values": {"formation_energy_with_its_atom_put_in_its_element_eV": 2.81, "the_same_with_no_atom_moved_eV": 3.1, "element_as": "fcc Sr (space group Fm-3m, ferromagnetic in r²SCAN+rVV10, unlike the real metal; the moments lower that metal by about 8 meV per Sr atom)", "change_of_net_moment_muB": null}, "ground_state": {"method": "r²SCAN+rVV10", "program": "dft", "energy_above_hull_meV_per_atom": 35, "magnetic_order": "none"}, "notes_on_the_results": {"notes": ["The energy with no atom moved is rough, since it adds the gain by relaxing as found on the relaxation's coarser k-points.", "Relaxing moves the nearest atoms: 12 Bi by 0.14 Å inwards on average.", "The final run's finer k-points raised the vacancy's energy by 0.09 eV, which is included. A learned potential (PET-OMat) gave DFT its first guess, and found no other low minimum by pushing the atoms around this vacancy."]}, "run_times": {"this_property": ["The learned potential PET-OMat, relaxations of a supercell with a vacancy (47 atoms, 1 defect position): 24 s on 16 vCPUs (AMD EPYC).", "r²SCAN+rVV10 relaxation in a fixed cell, 2 runs (18 k-points): 28 s (48 atoms, 3 steps) and 34 s (47 atoms, 4 steps) on 16 vCPUs (AMD EPYC).", "r²SCAN+rVV10 single point, 2 runs (4 atoms): 8 s (216 k-points) and 17 s (1,152 k-points) on 4 vCPUs (AMD EPYC).", "r²SCAN+rVV10 single point, 2 runs (47 atoms): 29 s (18 k-points) and 82 s (96 k-points) on 16 vCPUs (AMD EPYC).", "Together these used 54 vCPU-minutes.", "Its runs, timed or not, include those on the perfect crystal, but not any shared ones behind its element's energy."]}}